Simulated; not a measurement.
{"formula": "Pd4PtCu", "space_group": "P2/m", "property": "Bader charges", "method": {"name": "r²SCAN, with Bader's analysis of the density", "program": "our DFT code", "known_error": "In our tests on over 100 crystals, our DFT code's and VASP's mean charges of an element differed by 0.01 e in the median, and by about 0.3 e at most, in perchlorates, where our DFT code's match a calculation with all the electrons."}, "notes": ["Sites are numbered by element in the order of the structure's list, and are given only where an element's atoms differ by 0.05 e or more.", "A Bader charge is not an oxidation state: in a salt it's usually smaller, and in an alloy it also counts how the atoms share the space.", "Our own script averages the atoms' charges, and gives any maximum of the density on a bond between two like atoms of a non-metal or metalloid to those atoms.", "Electrons between the atoms, as in an electride, count as an atom's unless the density has a maximum there.", "The values leave out spin–orbit coupling."], "caution": "The crystal's structure or ground state is in some doubt; see the notes after the results.", "values": {"mean_charges_e": {"Pd": -0.02, "Pt": -0.28, "Cu": 0.36}, "charges_of_unlike_sites_e": {"Pd1": -0.05, "Pd2": 0.01}, "mean_basin_volumes_Å3": {"Pd": 14.8, "Pt": 16.9, "Cu": 11.0}}, "structure": {"cell": {"a": 4.74, "b": 2.747, "c": 6.676, "beta": 90.2}, "sites": [["Pd", "2m", 0.3347, 0, 0.3286], ["Pd", "2n", 0.1694, 0.5, 0.6716], ["Pt", "1a", 0, 0, 0], ["Cu", "1e", 0.5, 0.5, 0]], "relaxed_in": "r²SCAN", "starting_structure": "a calculated one from the Alexandria database"}, "ground_state": {"method": "r²SCAN", "program": "our DFT code", "energy_above_hull_meV_per_atom": 13, "magnetic_order": "ferromagnetic", "kind_of_order_is_decided_in_this_method": false}, "notes_on_the_results": {"notes": ["The remaining notes are on the crystal's structure and ground state.", "The magnetic order is undecided, since the lowest states are too close to rank with confidence. DFT often gives a metal weak moments that the real one lacks, so this one's may not be real.", "Spin–orbit coupling takes the ground state's largest spin moment from 0.24 to 0.16 μB."]}, "run_times": {"this_property": ["Our DFT code, r²SCAN single point with Bader charges (6 atoms, 972 k-points, spin-polarised): 51 s on 16 vCPUs (AMD EPYC)."]}}